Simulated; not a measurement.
{"formula": "Cu2P7", "space_group": "C2/m", "property": "lattice thermal conductivity", "of": {"temperature_K": 300}, "method": {"name": "the phonons' Boltzmann equation with three-phonon, four-phonon and isotope scattering, and wave-like tunnelling between branches, on forces from r²SCAN", "program": "The DFT code, phono3py 4.13 and FourPhonon 1.3, with our own scripts for the force constants", "known_error": "Our test against measurement left out runs that failed such a check."}, "notes": ["An element's sites are numbered in the order in which the structure lists them.", "Wavevectors q are in the reciprocal axes of the conventional cell."], "caution": "Some of these results are doubtful; see the notes after them.", "structure": {"cell": {"a": 12.646, "b": 7.243, "c": 14.646, "beta": 107.51}, "sites": [["Cu", "4i", 0.0337, 0, 0.3557], ["Cu", "4i", 0.1562, 0, 0.9669], ["Cu", "4i", 0.2813, 0, 0.5732], ["Cu", "4i", 0.3809, 0, 0.2061], ["P", "4i", 0.1042, 0, 0.796], ["P", "4i", 0.2233, 0, 0.4074], ["P", "4i", 0.3462, 0, 0.0442], ["P", "4i", 0.472, 0, 0.6445], ["P", "8j", 0.0192, 0.2538, 0.5781], ["P", "8j", 0.0924, 0.2646, 0.0181], ["P", "8j", 0.1195, 0.3425, 0.1692], ["P", "8j", 0.2017, 0.2422, 0.6225], ["P", "8j", 0.2053, 0.2346, 0.7758]], "relaxed_in": "r²SCAN", "starting_structure": "a calculated one from the Materials Project"}, "values": {"conductivity_W_per_m_K": null}, "ground_state": {"method": "r²SCAN", "program": "dft", "energy_above_hull_meV_per_atom": 0, "magnetic_order": "none"}, "notes_on_the_results": {"notes": ["The conductivity isn't settled, since the mesh of phonons is too coarse for it.", "The solution itself came to 8.54 W/(m K), as a mean over directions. That and the figures below may be far off, and count as no values. The force constants were fitted to the forces in 70 randomly displaced supercells, with Born charges found by perturbation theory with r²SCAN.", "By direction, the solution came to 7.84 W/(m K) along a, 10.5 along b and 7.06 along c, and its principal values are 7.03, 8.07 and 10.5. The lowest lies 11° from c.", "The heat capacity is 1.97 MJ/(m³ K). In displacements as large as classical thermal motion's, the cubic forces are 16% of the harmonic ones. The strongest bonds set that figure, which says little of a loosely held atom. Over all the modes, most of which carry little heat, the phonons' widths are on average 1.2% of their frequencies. Four-phonon collisions make 4% of the scattering of those that carry the heat.", "Half of the heat is carried by phonons below 47 cm⁻¹, and nine tenths below 94, in a spectrum that reaches 501. Half is carried by free paths of over 150 nm, in modes that hold 0.36% of the heat capacity. Half is carried by phonons that are faster than 3.3 km/s, and half by those that live longer than 41 ps. These medians follow whichever modes still carry the heat, so more scattering can raise them.", "By frequency, 32% of the heat is carried below 40 cm⁻¹, and from there, in steps of 20 cm⁻¹, the shares are 33, 22, 4, 2 and 2%, with 4% above 140. By branch, counted from the lowest at each wavevector, the first 6 carry 37, 28, 15, 7, 2 and 1%, and the other 102 together 10%.", "These are the 8 modes with the largest shares of the heat on this mesh of 126 wavevectors, each with its number of equivalent wavevectors, its frequency, speed and lifetime, and their joint share: branch 1 at q = (0, 1/7, 0), ×2, 22 cm⁻¹, 3.4 km/s, 260 ps, 5.3%; branch 1 at q = (1/3, 0, 0), ×2, 33 cm⁻¹, 3.4 km/s, 150 ps, 4.5%; branch 2 at q = (0, 1/7, 0), ×2, 27 cm⁻¹, 4.0 km/s, 150 ps, 4.4%; branch 1 at q = (0, 1/7, 1/3), ×4, 38 cm⁻¹, 3.6 km/s, 85 ps, 4.4%; branch 1 at q = (0, 0, 1/3), ×2, 28 cm⁻¹, 3.3 km/s, 150 ps, 4.2%; branch 3 at q = (0, 1/7, 0), ×2, 45 cm⁻¹, 6.4 km/s, 56 ps, 4.1%; branch 1 at q = (1/3, 1/7, −1/3), ×4, 44 cm⁻¹, 3.5 km/s, 71 ps, 3.6%; branch 1 at q = (1/3, 1/7, 0), ×4, 39 cm⁻¹, 3.2 km/s, 84 ps, 3.5%. The modes nearest Γ also stand for the longer waves that the mesh misses, so their shares, and those of the lowest frequencies, depend on the mesh.", "It would be 5% higher without four-phonon scattering, 1% higher with one isotope of each element, and the same by relaxation times, which treat every collision as resisting the flow. Tunnelling between modes gives 3% of it, or 0.27 W/(m K), which is left out of the shares of the heat above. Our own correction for the longest sound waves, which phono3py's mesh samples poorly, gives 22% of the conductivity. In grains of 100 nm, whose walls scatter every phonon, it is 3.51 W/(m K), or 41% as much. That includes 0.28 W/(m K) of tunnelling, which was calculated again with the walls' scattering added to the modes' widths. Of the heat in those grains, tunnelling aside, half is carried below 68 cm⁻¹ and nine tenths below 145, and the lowest three branches carry 60%. With tunnelling, the conductivity within such a grain is 3.19 W/(m K) along a, 4.33 along b and 2.80 along c. Tunnelling isn't calculated again for the mean values without four-phonon scattering and with one isotope of each element, but is held at 0.27 W/(m K).", "By the fitted force constants, the lowest optical mode at Γ is 69 cm⁻¹, moving the atoms mostly along b, with 57% of its kinetic energy on P (19% on P6) and 43% on Cu (23% on Cu2 and 11% on Cu1); and the lowest mode of the waves that double the cell, at q = (0, 0, 1/2), is 38 cm⁻¹, moving the atoms mostly along b, with 59% of its kinetic energy on P (16% on P5 and 14% on P8) and 41% on Cu (17% on Cu1 and 16% on Cu3). Under 40 cm⁻¹ the fit can be off by tens of cm⁻¹, and can hide a weak instability. A mode can be low because its atoms are heavy, so these shares needn't show which atom is held most loosely.", "A separate calculation of its harmonic spectrum, by frozen waves, found no imaginary mode at its own wavevectors.", "The remaining notes are on the crystal's structure and ground state.", "At its size, the gap in r²SCAN is typically 20 to 40% too narrow, by our tests, and can be under half the real one."]}, "run_times": {"this_property": ["Drawing of randomly displaced supercells: 3 s on 4 vCPUs (AMD EPYC).", "r²SCAN single point, 74 runs: from 18 s (180 atoms, 2 k-points) to 2.4 min (144 atoms, 2×2×2 k-mesh) on 16 vCPUs, summing to 69 min.", "r²SCAN DFPT permittivity and Born charges with their ground state (36 atoms, 64 k-points, further k-points of its own for the field's response): 5.2 min on 16 vCPUs (Intel Xeon).", "phono3py and FourPhonon, phonon Boltzmann transport with three-phonon scattering and randomly sampled four-phonon processes, after a fit of force constants to given forces (36 atoms, 126 three-phonon q-points): 13 min on 16 vCPUs (AMD EPYC).", "Together these used 23 vCPU-hours."]}}